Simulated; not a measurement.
{"formula": "LaRhIn2", "space_group": "Cmcm", "property": "surface energy and work function", "of": {"face": "(0 1 0)", "termination": "La, with 2 In at 0.92 Å beneath it as cut"}, "method": {"name": "r²SCAN on a slab", "program": "dft", "known_error": "In our r²SCAN tests, work functions were 0.2 eV too low on average and up to 0.7 (37 faces of 16 crystals), and five elements' mean surface energies within 21% of measurement; compounds' are untested."}, "notes": ["The surface stress is rough: in our test on one face of a metal, it went from 0.8 to 1.9 N/m with the mesh and the thickness.", "The cut breaks 21.9 La–In (3.52 Å), 5.5 In–In (3.16 Å) and 5.5 La–Rh (2.65 Å) bonds per nm², for the two new faces together.", "The slab is bare and stoichiometric. A learned potential (PET-OMat) chose its cut and starting positions, from which r²SCAN relaxed it. A reconstruction may have been missed, and no other thickness was tried."], "values": {"surface_energy_J_per_m2": 0.94, "work_function_eV": 3.11, "tensile_surface_stress_averaged_over_directions_N_per_m": 1.8, "outer_atoms_move_out_from_slab_middle_A": {"La": -0.25}}, "structure": {"cell": {"a": 4.577, "b": 10.157, "c": 7.994}, "sites": [["La", "4c", 0, 0.0599, 0.25], ["Rh", "4c", 0, 0.7992, 0.25], ["In", "8f", 0, 0.3493, 0.0495]], "relaxed_in": "r²SCAN", "starting_structure": "a measured one from the Crystallography Open Database", "slab": {"atoms": 24, "thickness_A": 15.2, "surface_cell": {"a": 4.58, "b": 7.99, "gamma": 90.0}}}, "ground_state": {"method": "r²SCAN", "program": "dft", "energy_above_hull_meV_per_atom": 0, "magnetic_order": "none"}, "run_times": {"this_property": ["The learned potential PET-OMat, first guess at the structure, which DFT may not use (8 atoms): 8 s on 4 vCPUs (Intel Xeon).", "The learned potential PET-OMat, screening and relaxations of candidate slabs, 3 runs (at most 112 atoms): from 20 s (1 face) to 1.9 min (12 faces) on 16 vCPUs (Intel Xeon), summing to 2.7 min.", "r²SCAN relaxation in a fixed cell, 3 runs (cell with vacuum): from 22 s (16 atoms, 64 k-points, 5 steps) to 77 s (32 atoms, 28 k-points, 6 steps) on 16 vCPUs (AMD EPYC), summing to 2.4 min.", "r²SCAN single point, 6 runs: from 17 s (8 atoms, 1,296 k-points) to 54 s (32 atoms, 50 k-points, cell with vacuum) on 16 vCPUs (AMD EPYC), summing to 3.0 min.", "Together these used 2.2 vCPU-hours.", "These runs were for 3 cuts of its faces together."]}}